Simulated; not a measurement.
{"what": "Modifying a surface, as before an etch: added HBr, on bare Ge(100), with buckled dimers (p(2×2))", "coverage": "1 HBr molecule in the cell, which is 0.8 per nm², or 1/8 for each (1×1) cell of the unreconstructed face", "series": "The coverage changes, through 1, 2, 4, 6 and 8 in the cell.", "method": "Plane-wave PAW DFT in our DFT code, with a smooth cutoff centred on 570 eV, a Γ-centred 3×3 mesh, a dipole correction, and Gaussian smearing of 0.02 eV, extrapolated to zero. Slabs and gases were relaxed in r²SCAN+rVV10. RPBE, rev-vdW-DF2 and HSE06 are single points on the r²SCAN+rVV10 structures and lattice, and of those only rev-vdW-DF2 has dispersion. The cell keeps the untreated lattice, so a modified layer can be strained. Energies have no zero-point, thermal or spin–orbit terms, and none is a barrier. Each slab's energy had a search for lower electronic states, spin-polarised ones included (a lighter one in HSE06). Each gas is the lowest of a few shapes, in each functional's own lowest spin, which needn't be the measured ground state.", "starting_surface": "Ge₅₆H₁₆, over 128.0 Å². The slab was cut from the bulk crystal, with 7 atomic layers and an H-capped back. The lowest 2 layers and their H are held. The p(2×2) buckling stands in for the real face's closely related c(4×2).", "search": "Basin hopping with short anneals, on the learned potentials PET-MAD-XS and PET-MAD-S (1.6), which have no spin, tried 4,807 structures, with the added atoms on the surface, in its bonds and beneath it. The lowest structures on like materials and with other added elements were also tried here, first on a learned potential. The surface's own atoms could move, but none was added or lost. A structure didn't count if a molecule had come off (but for a hydride that hydrogen bonds hold), if two like added atoms had bonded, if one lay among the held atoms, or if it stood over 6 Å above the starting top. DFT calculated 16 of them and relaxed 8, with PET-MAD-S choosing the optimiser's steps. The lowest in this cell needn't be the real surface's form, nor one that it can reach.", "known_errors": "This kind's check against measurements passed for structures, and missed for energies and levels. In r²SCAN+rVV10, 25 bond lengths of adatoms on metals, Si and Ge were off by a mean 1.3% (0.03 Å), and the commonest site was right in all 30 layers, though for I on Ni(100) the lowest structure was a rebuilt one, and not the measured overlayer. It overbound H, O, Cl and I on metals by a mean 12% of the bond to the free atom (0.41 eV in 14 cases, against a mark of 8%), and by 28% in the four with a halogen. On those 14, rev-vdW-DF2 erred by 12% and RPBE by 5%. They take the lowest calculated coverage, which can be below the measured one. In r²SCAN+rVV10, eight changes of a work function, ionisation energy or electron affinity were off by a mean 38% (0.51 eV, against a mark of 25%), and 11 of 12 measured signs were right. The largest error was 87% (2.6 eV), for O on diamond, where the search found a rebuilt layer that the real surface needn't have. No binding energy was checked on a semiconductor. Against nine measured enthalpies of reactions among main-group gases, the bare electronic energies were off by a mean 2% (0.16 eV) in r²SCAN+rVV10, 8% in RPBE, 5% in rev-vdW-DF2 and 2% in HSE06. Against four of tungsten's fluorides, which also lack spin–orbit coupling, r²SCAN+rVV10 overbound by a mean 7% (0.9 eV). Removal energies haven't been checked against measurements, and aren't etch rates. They can jump by several eV between coverages, with how well the hole heals. Of about 1,600 whose remaining atoms another calculation also reached, a fifth were over 10% lower with the rest in its lowest known form. RPBE's removal energies can be far below the others'. In one test each on Si, TiN and HfO₂, relaxing the slabs in RPBE at its own volume raised them by 1, 5 and 19% (up to 0.65 eV), which closed under a fifth of that difference. A second search, twice as hard and from another seed, ended over 0.05 eV a cell above or below the first in 3 of 78 plain overlayers, and in 33 of 76 rebuilt layers. Those 33 differed by a median 3% of the mean reaction energy (0.04 eV), and four by over 10%. On the same structures and one k-point, VASP differed from our DFT code by a mean 0.7% in both 173 reaction energies (0.01 eV) and 100 removal energies (0.03 eV).", "lowest_structure_in_r²SCAN+rVV10": "The added atoms lie on the surface, and break none of its back bonds. Still whole: 0 of the 1 HBr.", "reaction_energies_eV (negative is downhill)": [{"reaction": "HBr(g) → HBr(surface, split or whole)", "mean_from_the_starting_surface": {"r²SCAN+rVV10": -2.14, "RPBE": -1.44, "rev-vdW-DF2": -1.77, "HSE06": -1.92}, "methods_on_its_sign": "they agree"}], "taking_off_an_atom": {"about": "The energy to take one atom of the surface into the gas, alone or with ligands from within 5 Å. PET-MAD-S ranked up to 12 unlike atoms that have enough within that reach, mostly with only their own and the nearest others, and DFT relaxed what the easiest of those left behind. That had no further search, so each value is an upper bound on its reaction's energy in this cell. A lone atom was taken from a modified site. Bonds and moves are net changes, since a like atom can drop into the hole. Only these products were tried.", "from_this_surface": [{"leaves_as": "GeBr(g)", "its_unpaired_electrons_in_r²SCAN+rVV10": 1, "energy_eV": {"r²SCAN+rVV10": 4.58, "RPBE": 3.31, "rev-vdW-DF2": 3.87, "HSE06": 4.33}, "methods_on_the_sign": "they agree", "bonds_cut": {"Ge–Ge": 3, "Ge–Br": 1}, "its_ligands": "It had none of its 1 ligand, and took 1 from other atoms.", "atoms_tried": 5, "largest_move_of_the_rest_Å": 0.48, "doubts": ["Some of these results are doubtful; see the notes after them."], "notes_on_the_results": {"doubts": ["It has little or no gap in r²SCAN+rVV10, and the mesh was chosen for a slab with one."]}}], "from_the_starting_surface": [{"leaves_as": "Ge(g)", "its_unpaired_electrons_in_r²SCAN+rVV10": 2, "energy_eV": {"r²SCAN+rVV10": 5.17, "RPBE": 4.04, "rev-vdW-DF2": 4.58, "HSE06": 4.93}, "methods_on_the_sign": "they agree", "bonds_cut": {"Ge–Ge": 3}, "atoms_tried": 4, "largest_move_of_the_rest_Å": 0.74}]}, "the_modified_layer": {"about": "All in r²SCAN+rVV10, as means over each group. For the surface's own atoms, two numbers are the values before and after the modification. Bonds are judged by distance. A back bond joins two of the starting surface's atoms, other than H and terminal groups, and counts as broken once it's 25% longer or another atom has gone into it. ICOHP (more negative for a stronger covalent bond, and not a bond energy) and the bond order ICOBI come from our DFT code's own, still provisional projection, and compare only between bonds of the same elements. Bader's charges are left out where their basins are in doubt. Löwdin's depend on the projection, and show only trends.", "added_atoms": [{"atoms": "1 Br, bonded to 1 Ge", "height_over_those_Å": 2.22, "Bader_charge_e": -0.49, "Löwdin_charge_e": -0.22, "Br–Ge": {"length_Å": 2.35, "ICOHP_eV": -5.4, "ICOBI": 0.87}}, {"atoms": "1 H, bonded to 1 Ge", "height_over_those_Å": 1.44, "Bader_charge_e": -0.29, "Löwdin_charge_e": -0.01, "H–Ge": {"length_Å": 1.535, "ICOHP_eV": -6.05, "ICOBI": 0.93}}], "lowest_and_highest_added_atom_over_the_starting_top_Å": [1.03, 1.69], "mean_distance_to_the_nearest_like_added_atom_Å": {"H": 11.31, "Br": 11.31}, "the_surface's_atoms": [{"atoms": "1 Ge, bonded to 1 Br of the added atoms", "rise_Å": -0.53, "Bader_charge_e": [0.1, 0.35], "change_of_Löwdin_charge_e": 0.32, "back_bonds_an_atom": {"before": 3.0, "kept": 3.0}, "kept_back_bonds": {"to": "Ge", "length_Å": [2.53, 2.476], "ICOHP_eV": [-4.58, -4.95], "ICOBI": [0.874, 0.853]}}, {"atoms": "1 Ge, bonded to 1 H of the added atoms", "rise_Å": 0.42, "Bader_charge_e": [0.03, 0.34], "change_of_Löwdin_charge_e": -0.09, "back_bonds_an_atom": {"before": 3.0, "kept": 3.0}, "kept_back_bonds": {"to": "Ge", "length_Å": [2.471, 2.473], "ICOHP_eV": [-5.13, -4.99], "ICOBI": [0.932, 0.874]}}], "broken_back_bonds_in_the_cell": 0}, "levels_eV": {"about": "The edges are the highest filled and lowest empty levels on the mesh, from the vacuum over the top face. The whole slab's are often states of its untreated back, so the upper half's take only levels with a third or more of their weight above about the starting slab's middle, and can jump by 1 eV or more as a level crosses that share. They are a thin slab's, which may be surface states, and aren't the bulk's ionisation energy or electron affinity.", "edges": {"r²SCAN+rVV10": {"before": {"whole_slab": [-4.97, -4.65], "upper_half": [-4.97, -4.65]}, "after": {"whole_slab": [-5.23, -4.75], "upper_half": [-5.23, -4.75]}}, "HSE06": {"before": {"whole_slab": [-5.07, -4.41], "upper_half": [-5.07, -4.41]}, "after": {"whole_slab": [-5.36, -4.53], "upper_half": [-5.36, -4.53]}}}, "rise_of_the_vacuum_level_over_the_held_atoms'_potential": {"r²SCAN+rVV10": 0.24, "RPBE": 0.26, "rev-vdW-DF2": 0.26, "HSE06": 0.27}}, "other_structures": {"others_that_r²SCAN+rVV10_relaxed_to_within_0.01_to_0.2_eV_a_cell": 2}, "structure": {"about": "Relaxed in r²SCAN+rVV10, in Cartesian Å, and without its 48 deepest atoms.", "cell": [[11.313, 0.0, 0.0], [0.0, 11.313, 0.0], [0.0, 0.0, 29.0]], "added": ["Br 8.41 8.56 13.36", "H 11.10 5.87 12.70"], "others": ["Ge 0.39 10.90 11.69", "Ge 6.07 5.27 11.69", "Ge 5.21 0.44 11.69", "Ge 10.73 6.24 11.26", "Ge 8.96 8.01 11.15", "Ge 7.71 3.53 10.88", "Ge 2.12 9.26 10.88", "Ge 3.52 2.13 10.85", "Ge 6.91 1.37 10.08", "Ge 4.28 10.06 10.07", "Ge 4.39 4.28 10.07", "Ge 1.38 1.26 10.07", "Ge 10.06 9.91 10.04", "Ge 7.06 6.91 10.04", "Ge 1.33 7.12 10.01", "Ge 9.84 4.32 10.00", "Ge 8.49 0.00 8.73", "Ge 5.66 8.48 8.73", "Ge 2.84 5.65 8.71", "Ge 0.01 2.82 8.71", "Ge 5.66 2.84 8.48", "Ge 2.82 11.31 8.48", "Ge 11.29 8.51 8.45", "Ge 8.46 5.68 8.45"]}, "run_times": ["r²SCAN+rVV10 relaxation of the starting surface in our DFT code, with other functionals' single points (72 atoms): 644 s on 16 vCPUs (AMD EPYC).", "r²SCAN+rVV10 relaxations of a gas in our DFT code, with other functionals' single points, 3 runs (1 to 2 atoms): 320 to 864 s each on 8 vCPUs (AMD EPYC, Intel Xeon).", "r²SCAN+rVV10 relaxations with the treatment undone, in our DFT code (72 atoms): 893 s on 16 vCPUs (AMD EPYC 9755).", "r²SCAN+rVV10 relaxations of the surfaces that products leave behind, in our DFT code, with other functionals' single points, 3 runs (71 to 72 atoms): 2,861 to 4,223 s each on 16 vCPUs (AMD EPYC, Intel Xeon).", "HSE06 single points in our DFT code, from r²SCAN+rVV10's states (71 atoms): 132 s on one H200.", "basin hopping on the learned potentials PET-MAD-XS and PET-MAD-S (1.6), 2 runs (74 atoms): 440 to 799 s each on 16 vCPUs (AMD EPYC).", "r²SCAN+rVV10 relaxations of a coverage's candidates in our DFT code, with other functionals' single points (74 atoms): 2,651 s on 16 vCPUs (AMD EPYC).", "relaxations with a learned potential, and not DFT, 2 runs (74 atoms): 1 s each on one shared H100.", "HSE06 single points in our DFT code, from r²SCAN+rVV10's states, 2 runs (72 to 74 atoms): 64 to 96 s each on one H100."]}